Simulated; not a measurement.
{"formula": "SrCa3Sn2", "space_group": "Pmc2_1", "property": "large polarons", "method": {"name": "r²SCAN, by Fröhlich's model and Feynman's solution of it, from the band masses, the Born charges and the vibrations at Γ", "program": "dft", "known_error": "In our tests on six simple semiconductors and halides, the electrons' coupling lay within 20% of the value that follows from measurements in five (listed by Devreese, arXiv:cond-mat/0004497) and was half of it in CuCl (whose measured phonon we took from memory), and holes, edges of d or f bands and compounds of Pb, Bi or Po weren't tested."}, "notes": ["Spin–orbit coupling is left out. Where an edge is made of the levels of Sn, other than s levels, it can change that carrier's mass severalfold, and the other values change with the mass.", "Masses are in electron masses, at the polar phonons' energy from each band edge, and α is the Fröhlich coupling. The model leaves out short-range forces, which can trap a carrier whatever its α.", "Here k is in the reciprocal vectors of the cell that is given."], "caution": "Some of these results are doubtful; see the notes after them.", "structure": {"cell": {"a": 5.112, "b": 9.569, "c": 8.234}, "sites": [["Sr", "2a", 0, 0.0662, 0], ["Ca", "2a", 0, 0.3252, 0.3697], ["Ca", "2b", 0.5, 0.1828, 0.6722], ["Ca", "2b", 0.5, 0.4293, 0.0441], ["Sn", "2a", 0, 0.3606, 0.7614], ["Sn", "2b", 0.5, 0.144, 0.2793]], "relaxed_in": "r²SCAN", "starting_structure": "a calculated one from the Alexandria database"}, "values": {"electron_frohlich_coupling": 0.482, "electron_polaron_binding_meV": 8.9, "electron_polaron_mass_m_e": 0.26, "hole_frohlich_coupling": 0.698, "hole_polaron_binding_meV": 13, "hole_polaron_mass_m_e": 0.49, "mean_longitudinal_polar_phonon_meV": 18}, "ground_state": {"method": "r²SCAN", "program": "dft", "energy_above_hull_meV_per_atom": 6, "magnetic_order": "none"}, "notes_on_the_results": {"notes": ["ε∞ is 13.58 and ε₀ is 24.1, and 1/ε∞ − 1/ε₀, as a mean over directions, is 0.0321. The longitudinal polar modes that screen most lie between 15 and 24 meV.", "Electrons, at Γ: the conductivity mass is 0.24, and α uses ⟨√m⟩² = 0.30. Summed over the polar modes, α is 0.48, and with a mean phonon of 18 meV the length √(ħ/2mω) is 26.2 Å. The polaron is bound by 8.9 meV, and its mass is 0.26. With the band's anisotropy, the coupling is taken to add to the polaron's mass as α = 0.64 would in a round band. By direction and band, the masses run from about 0.10 to 0.67 or more, so one mass stands for them only roughly. Another valley at the zone-boundary point k = (0.5, 0.5, 0), 0.09 eV further from the gap, is left out.", "Holes, at Γ: the conductivity mass is 0.40, and α uses ⟨√m⟩² = 0.62. Summed over the polar modes, α is 0.70, and with a mean phonon of 18 meV the length √(ħ/2mω) is 18.2 Å. The polaron is bound by 13.0 meV, and its mass is 0.49. With the band's anisotropy, the coupling is taken to add to the polaron's mass as α = 1.11 would in a round band. By direction and band, the masses run from about 0.14 to 2.3 or more, so one mass stands for them only roughly.", "With so narrow a calculated gap, ε∞ and a light band's mass can be far off, and the polarons' values with them.", "The remaining notes are on the crystal's structure and ground state.", "At its size, the gap in r²SCAN is typically 20 to 40% too narrow, by our tests, and can be under half the real one."]}, "run_times": {"this_property": ["r²SCAN DFPT Γ-point phonons, permittivity and Born charges with their ground state (12 atoms, 108 k-points, further k-points of its own for the field's response): 4.7 min on 16 vCPUs (Intel Xeon).", "r²SCAN single point with band energies (12 atoms, 60 k-points, bands at 56 k-points): 25 s on 16 vCPUs (Intel Xeon).", "r²SCAN single point with band energies, 3 runs (12 atoms, 60 k-points): from 30 s (bands at 11 k-points) to 43 s (bands at 18 k-points) on 4 vCPUs (Intel Xeon), summing to 1.8 min.", "Together these used 89 vCPU-minutes."]}}